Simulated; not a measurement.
{"formula": "NbMoRhIr", "space_group": "Pmmm", "property": "optical response and colour of a metal", "method": {"name": "r²SCAN", "program": "dft", "known_error": "In our tests on 21 metals, its reflectance near 633 nm missed the measured one by 4 percentage points in the median, but by 19 to 28 in copper, TiN and AuAl₂, and in an earlier test by 38 in VN."}, "notes": ["The spectrum is that of independent particles, without local fields or spin–orbit coupling. The free electrons' damping isn't calculated, but taken as 0.1 eV. The transitions between bands are smeared by 0.1 eV, and their lifetimes, which would smooth peaks and dips, are left out.", "A reflectance is a flat surface's at normal incidence, and the colour is that of its mirror reflection in daylight. They and ε are means over polarisations. The film is free-standing and has that mean ε, and the sunlight is AM1.5G. The sphere is far smaller than the wavelength, and a value for a range is a mean over photon energy.", "The lowest plasmon is taken as the first energy at which ε₁ rises through zero with an ε₂ under 2, or under 5 if that zero is sharp. The strongest peak of energy loss can lie far higher. Over 8 eV ε₁ often grazes zero, so the plasmon can be many eV wide, and another zero could have counted. Its energy hasn't been tested against measurement."], "structure": {"cell": {"a": 3.892, "b": 3.932, "c": 3.959}, "sites": [["Nb", "1a", 0, 0, 0], ["Mo", "1g", 0, 0.5, 0.5], ["Rh", "1f", 0.5, 0.5, 0], ["Ir", "1d", 0.5, 0, 0.5]], "relaxed_in": "r²SCAN", "starting_structure": "a calculated one from the Alexandria database"}, "values": {"unscreened_plasma_energy_of_free_electrons_eV": 7.65, "polarisation_of_plasmon_and_onset": "none, as they are those of the mean ε", "lowest_plasmon_eV": 12.65, "interband_onset_eV": null, "reflectance_percent": {"450 nm": 62, "550 nm": 61, "633 nm": 59, "650 nm": 59}, "permittivity_at_633_nm": {"ε1": 4.9, "ε2": 33}, "interband_ε2": {"0.5 eV": 38, "0.75 eV": 22, "1 eV": 22, "1.25 eV": 25, "1.5 eV": 26, "2 eV": 33, "3 eV": 29, "5 eV": 14}, "colour_CIELAB": {"L*": 82, "a*": -2, "b*": -1, "C*": 2}, "sunlight_absorbed_by_an_opaque_piece_percent": 34, "daylight_through_a_10_nm_film_percent": 11, "width_of_hyperbolic_range_eV": 0.0, "absorption_of_a_small_sphere_in_water_um2_per_um3": {"400 to 700 nm": 8.0, "700 to 1350 nm": 4.6}, "mean_interband_ε2_from_800_to_2500_nm": 25}, "ground_state": {"method": "r²SCAN", "program": "dft", "energy_above_hull_meV_per_atom": 52, "magnetic_order": "none"}, "notes_on_the_results": {"notes": ["The free electrons' plasma energy is 7.65 eV (7.7 along a, 7.6 along b and 7.7 along c). The mean ε₁ first rises through zero at 1.46 eV, but with an ε₂ of 27 that is too damped to count as a plasmon. The lowest zero that is sharp, or has little loss, is the plasmon at 12.65 eV.", "Up to 8 eV, the mean ε₂ of the transitions between bands has a local peak of 35 at 2.2 eV. It is already over 1 at 0.3 eV, the lowest energy that is looked at, so no onset is given. A clear window, in which it stays under 1 just above the plasmon, is looked for only where the plasmon lies under 5 eV.", "At 633 nm, by axis, ε is 5.9 + 21i along a, 2.1 + 39i along b and 6.7 + 39i along c. Depending on the polarisation, it reflects 51% along a, 63% along b and 62% along c, a contrast of 12 points.", "The absorption of a small sphere of it in water has no strong, clear peak between 0.5 and 5 eV, but rises to 36 μm² per μm³ by 5 eV. The sphere's plasmon needs ε₁ near −3.5 and a small ε₂.", "From 2.13 eV to 3.09 eV, ε₁ is negative for one polarisation and positive for another, and that is the widest of several such stretches. But to count as hyperbolic it has to be larger in size than ε₂ in both, and no such range is 0.05 eV wide. Within that stretch it comes nearest at 2.68 eV, where ε is 4.9 + 26i along a, −6.5 + 30i along b and −7.6 + 33i along c."]}, "run_times": {"this_property": ["r²SCAN single point with independent-particle optics (4 atoms, 972 k-points, 486-point k-mesh for the optics, 72 bands, k·p interpolation between the k-points): 54 s on 4 vCPUs (AMD EPYC)."]}}